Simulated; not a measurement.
{"formula": "PbB5O7F3", "space_group": "Cmc2_1", "property": "lattice thermal conductivity", "of": {"temperature_K": 600}, "method": {"name": "the phonons' Boltzmann equation with three-phonon, four-phonon and isotope scattering, and wave-like tunnelling between branches, on forces from r²SCAN", "program": "The DFT code, phono3py 4.13 and FourPhonon 1.3, with our own scripts for the force constants", "known_error": "In our tests near 300 K, some in PBEsol, crystals that were too anharmonic for this method or had imaginary modes came out at 0.3 to 4 times the measured value."}, "notes": ["An element's sites are numbered in the order in which the structure lists them.", "Wavevectors q are in the reciprocal axes of the conventional cell.", "The vibrations are calculated without spin–orbit coupling, which can shift them with such heavy atoms.", "The remaining notes are on the crystal's structure and ground state.", "The gap in r²SCAN is typically 20 to 30% too narrow, by our tests.", "With spin–orbit coupling a gap in r²SCAN is usually too narrow, so it needn't be nearer the real one than the gap without."], "caution": "Some of these results are doubtful; see the notes after them.", "values": {"conductivity_W_per_m_K": null}, "structure": {"cell": {"a": 10.05, "b": 8.762, "c": 8.091}, "sites": [["Pb", "4a", 0, 0.232, 0], ["B", "4a", 0, 0.178, 0.3879], ["B", "8b", 0.1354, 0.3586, 0.5794], ["B", "8b", 0.2327, 0.2386, 0.3241], ["O", "4a", 0, 0.3136, 0.503], ["O", "8b", 0.1142, 0.1751, 0.2805], ["O", "8b", 0.1526, 0.2816, 0.7363], ["O", "8b", 0.2417, 0.3223, 0.4657], ["F", "4a", 0, 0.0471, 0.4931], ["F", "8b", 0.1327, 0.4819, 0.1036]], "relaxed_in": "r²SCAN", "starting_structure": "a measured one from the Crystallography Open Database"}, "ground_state": {"method": "r²SCAN", "program": "dft", "energy_above_hull_meV_per_atom": 0, "magnetic_order": "none"}, "notes_on_the_results": {"notes": ["The conductivity isn't settled, since the calculation gives its phonons a mean width of 11.6% of their frequencies, which is too wide for the method, whose limit is 8%. That width may be the method's error, since the crystal has stiff bonds, with phonons up to 1494 cm⁻¹, and where such bonds swing, as in a molecular ion, this method can overstate four-phonon scattering. Without four-phonon scattering, whose calculated rates are unsure once they are so high, the mean width would be 4.1%. The fitted force constants give no imaginary phonon.", "The solution itself came to 1.13 W/(m K), as a mean over directions. That and the figures below may be far off, and count as no values. In our tests, crystals that were too anharmonic mostly came out at 0.4 to 0.9 times their measured conductivities, but CuI at 4 times. The force constants were fitted to the forces in 70 randomly displaced supercells, with Born charges found by perturbation theory with r²SCAN.", "By direction, the solution came to 1.40 W/(m K) along a, 0.51 along b and 1.49 along c.", "The heat capacity is 3.01 MJ/(m³ K). In displacements as large as classical thermal motion's, the cubic forces are 16% of the harmonic ones. The strongest bonds set that figure, which says little of a loosely held atom. Over all the modes, most of which carry little heat, the phonons' widths are on average 11.6% of their frequencies, and would be 4.1% without four-phonon scattering. Four-phonon collisions make 33% of the scattering of those that carry the heat.", "Half of the heat is carried by phonons below 407 cm⁻¹, and nine tenths below 836, in a spectrum that reaches 1494 and whose widest gap runs from 1235 to 1329. Half is carried by free paths of over 0.68 nm, in modes that hold 7.6% of the heat capacity. Half is carried by phonons that are faster than 1.8 km/s, and half by those that live longer than 0.41 ps. These medians follow whichever modes still carry the heat, so more scattering can raise them. Those figures are of the mean over directions. In the worst one, half of the heat is carried by modes that hold 0.27% of the heat capacity, and the carriers' velocities have a median component that way of 1.4 km/s, and their lifetimes a median of 1.0 ps. In the best, those are 4.5%, 1.8 km/s and 0.40 ps.", "By frequency, in steps of 200 cm⁻¹ from zero, the shares of the heat are 37, 13, 27, 13, 5 and 3%, with 2% above 1200. By branch, counted from the lowest at each wavevector, the first 6 carry 8, 9, 4, 1, 2 and 1%, and the other 90 together 76%.", "These are the 8 modes with the largest shares of the heat on this mesh of 150 wavevectors, each with its number of equivalent wavevectors, its frequency, speed and lifetime, and their joint share: branch 3 at q = (0, 1/5, 0), ×2, 30 cm⁻¹, 3.6 km/s, 2.5 ps, 1.9%; branch 2 at q = (1/3, 0, 0), ×2, 44 cm⁻¹, 2.8 km/s, 2.2 ps, 1.7%; branch 1 at q = (0, 0, 1/5), ×2, 13 cm⁻¹, 1.5 km/s, 7.8 ps, 1.2%; branch 1 at q = (0, 2/5, 1/5), ×4, 39 cm⁻¹, 2.9 km/s, 1.3 ps, 1.1%; branch 5 at q = (1/3, 0, 0), ×2, 67 cm⁻¹, 4.1 km/s, 0.64 ps, 1.0%; branch 1 at q = (1/3, 1/5, 0), ×4, 33 cm⁻¹, 2.5 km/s, 1.0 ps, 0.9%; branch 2 at q = (1/3, 0, 1/5), ×4, 35 cm⁻¹, 2.2 km/s, 1.3 ps, 0.9%; branch 1 at q = (1/3, 2/5, 1/5), ×8, 44 cm⁻¹, 2.1 km/s, 0.83 ps, 0.7%. The modes nearest Γ also stand for the longer waves that the mesh misses, so their shares, and those of the lowest frequencies, depend on the mesh. The four-phonon rates are sampled at random, so the lifetime and share of a mode that is scattered mostly that way can be far off.", "It would be 34% higher without four-phonon scattering, 1% higher with one isotope of each element, and the same by relaxation times. Tunnelling between modes gives 66% of it, or 0.75 W/(m K), which is left out of the shares of the heat above. In grains of 100 nm, whose walls scatter every phonon, it is 1.13 W/(m K), or 100% as much. That includes 0.75 W/(m K) of tunnelling, which was calculated again with the walls' scattering added to the modes' widths. Of the heat in those grains, tunnelling aside, half is carried below 409 cm⁻¹ and nine tenths below 837, and the lowest three branches carry 20%. With tunnelling, the conductivity within such a grain is 1.40 W/(m K) along a, 0.50 along b and 1.48 along c. Tunnelling isn't calculated again for the mean values without four-phonon scattering and with one isotope of each element, but is held at 0.75 W/(m K).", "By the fitted force constants, the lowest optical mode at Γ is 40 cm⁻¹, with 52% of its kinetic energy on F (50% on F2) and 39% on O (22% on O3 and 15% on O4); and the lowest mode of the waves that double the cell, at q = (0, 0, 1/2), is 29 cm⁻¹, moving the atoms mostly along b, with 54% of its kinetic energy on Pb, 20% on O and 17% on F. Under 40 cm⁻¹ the fit can be off by tens of cm⁻¹, and can hide a weak instability. A mode can be low because its atoms are heavy, so these shares needn't show which atom is held most loosely.", "At 600 K its phonons are strongly damped. Heat then also shifts their frequencies, which is left out, and can change the value by a third or more. The widths and the four-phonon share may be too high, and the conductivity too low, since the crystal has stiff bonds, with phonons up to 1494 cm⁻¹, and where such bonds swing, as in a molecular ion, this method can overstate four-phonon scattering.", "A separate calculation of its harmonic spectrum, by frozen waves, found no imaginary mode at its own wavevectors."]}, "run_times": {"this_property": ["Drawing of randomly displaced supercells: 4 s on 4 vCPUs (AMD EPYC).", "r²SCAN single point, 74 runs: from 6 s (96 atoms, 4 k-points) to 35 s (160 atoms, 2×2×2 k-mesh) on 16 vCPUs, summing to 16 min.", "r²SCAN DFPT permittivity and Born charges with their ground state (32 atoms, 32 k-points, further k-points of its own for the field's response): 26 s on 16 vCPUs (AMD EPYC).", "phono3py and FourPhonon, phonon Boltzmann transport with three-phonon scattering and randomly sampled four-phonon processes, after a fit of force constants to given forces (32 atoms, 150 three-phonon q-points): 16 min on 16 vCPUs (AMD EPYC).", "Together these used 8.5 vCPU-hours."]}}